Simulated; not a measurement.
{"formula": "Ga2SeS2", "space_group": "Cc", "property": "effective masses", "method": {"name": "r²SCAN without spin–orbit coupling or phonons, as the bare bands' conductivity masses, averaged over each edge's carriers at 300 K", "program": "The DFT code and BoltzTraP2 26.3.1", "known_error": "In our tests against HSE06 with spin–orbit coupling, r²SCAN's mean masses were 8% off for the electrons of 12 semiconductors and 13% off for the holes of nine, which were mostly too light."}, "notes": ["A carrier's mass is the harmonic mean over directions.", "The distance to the next band is the least at one k-point, among the states within 0.1 eV of the edge.", "The remaining notes are on the crystal's structure and ground state.", "The gap in r²SCAN is typically 20 to 30% too narrow, by our tests."], "values": {"electron_mass_mₑ": 0.27, "electron_masses_by_direction_mₑ": {"at 2° from the normal to the ab plane": 0.2, "at 2° from a": 0.3, "along b": 0.34}, "electron_density_of_states_mass_mₑ": 0.26, "effective_density_of_conduction_states_at_300_K_per_cm3": 3.4e+18, "conduction_bottom_at": "Γ", "distance_to_the_next_conduction_band_eV": 0.4, "hole_mass_mₑ": 1.4, "hole_masses_by_direction_mₑ": {"at 3° from c": 0.64, "at 3° from the normal to the bc plane": 2.7, "along b": 7.7}, "hole_density_of_states_mass_mₑ": 2.7, "effective_density_of_valence_states_at_300_K_per_cm3": 1.1e+20, "valence_top_at": "Γ", "distance_to_the_next_valence_band_eV": 0.34}, "structure": {"cell": {"a": 11.375, "b": 6.634, "c": 7.21, "beta": 121.1}, "sites": [["Ga", "4a", 0, 0.0601, 0], ["Ga", "4a", 0.1631, 0.3959, 0.4982], ["Se", "4a", 0.0225, 0.4151, 0.106], ["S", "4a", 0.2011, 0.0909, 0.6407], ["S", "4a", 0.3643, 0.4217, 0.123]], "relaxed_in": "r²SCAN", "starting_structure": "a calculated one from the Open Quantum Materials Database"}, "ground_state": {"method": "r²SCAN", "program": "dft", "energy_above_hull_meV_per_atom": 2, "magnetic_order": "none"}, "run_times": {"this_property": ["r²SCAN single point with band energies, 2 runs (10 atoms, 48 k-points): 9 s (bands at 1 k-point) and 30 s (bands at 70 k-points) on 4 vCPUs (AMD EPYC).", "r²SCAN single point with band energies, 4 runs (10 atoms, 48 k-points): from 14 s to 20 s (both of those: bands at 320 k-points) on 16 vCPUs (AMD EPYC), summing to 64 s.", "BoltzTraP2, band interpolation and Boltzmann transport (10 atoms, 5 bands, 590 irreducible k-points): 8 s on 4 vCPUs (AMD EPYC).", "Together these used 20 vCPU-minutes."]}}